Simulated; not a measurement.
{"formula": "KTl2PO4", "space_group": "Pmn2_1", "property": "refractive index and optical absorption", "method": {"name": "r²SCAN+rVV10 by independent particles, moved to HSE06's gap, without excitons, local fields, phonons or spin–orbit coupling", "program": "dft", "known_error": "In our tests on 54 crystals with direct gaps over 1.2 eV, it missed the refractive index measured below the gap by 3% on average, while Abbe numbers were about a quarter too high, and absorption near the edge was often only half the measured."}, "notes": ["Local fields would lower the index and the absorption most for light polarised perpendicular to its layers. In our tests on four layered semiconductors, that index less the one within the layers was 0.2 to 0.6 too high, so a large birefringence may be half the real one, and a small one many times too small or of the wrong sign. If p, d or f levels of Tl form a band edge, spin–orbit coupling mixes them, which can brighten a weak or forbidden transition, though not one that parity forbids, and can shrink the spread between polarisations.", "The onsets share the error of HSE06's gap. In our tests on 150 semiconductors to which it gave 1 to 4 eV, HSE06 missed the measured gap by 0.3 eV on average, and was up to about 1 eV too narrow in ionic ones.", "The remaining notes are on the crystal's structure and ground state.", "The gap in r²SCAN+rVV10 is typically 20 to 30% too narrow, by our tests."], "caution": "Some of these results are doubtful; see the notes after them.", "structure": {"cell": {"a": 7.606, "b": 7.102, "c": 5.556}, "sites": [["K", "2a", 0, 0.1389, 0], ["Tl", "4b", 0.2354, 0.6625, 0.0034], ["P", "2a", 0, 0.9068, 0.5127], ["O", "2a", 0, 0.1282, 0.5005], ["O", "2a", 0, 0.829, 0.2525], ["O", "4b", 0.1672, 0.8469, 0.6483]], "relaxed_in": "r²SCAN+rVV10", "starting_structure": "a calculated one from the Alexandria database"}, "values": {"refractive_index_at_long_wavelengths": 1.98, "electronic_permittivity": 3.93, "refractive_index_at_589_nm": 2.07, "refractive_index_at_589_nm_by_polarisation": {"along a": 2.1, "along b": 2.01, "along c": 2.11}, "birefringence_at_long_wavelengths": 0.073, "birefringence_at_589_nm": 0.098, "abbe_number": null, "onset_of_direct_absorption_at_1_per_μm_eV": 3.04, "onset_above_band_gap_eV": 0.96, "onset_of_direct_absorption_at_10_per_μm_eV": 4.12, "direct_absorption_at_589_nm_per_μm": 0, "efficiency_of_an_ideal_solar_cell_0.5_μm_thick_by_direct_absorption_percent": 5.3}, "ground_state": {"method": "r²SCAN+rVV10", "program": "dft", "energy_above_hull_meV_per_atom": 56, "magnetic_order": "none"}, "notes_on_the_results": {"notes": ["Every transition is moved up by 0.51 eV, which makes the least direct gap 2.30 eV, as in HSE06. The band gap in HSE06 is 2.08 eV, and without phonons nothing is absorbed between the two.", "The transition across r²SCAN+rVV10's least direct gap, at Γ, is forbidden or nearly so: its Kane energy 2|p|²/m is under 0.01 eV. The first transition at that point whose mean Kane energy is 1 eV or more lies 0.72 eV higher.", "Direct absorption that is under 1 per μm, but can still matter in a thick piece, begins at the least direct gap of 2.30 eV.", "Some polarisation reaches 1 per μm at 3.01 eV, and at 3.70 eV all of them do, a spread of 0.69 eV. By axis, it is first reached at 3.01 eV along a, 3.70 eV along b and 3.38 eV along c.", "Up to 9 eV, the mean ε₂, smoothed by 0.1 eV, has peaks of 4.9 at 4.7 eV, 5.1 at 6.0 eV and 2.9 at 7.2 eV.", "The mean index rises by 0.0754 from 656 to 486 nm, for an Abbe number of 14.3, which doesn't count, since the crystal absorbs at or near those wavelengths.", "Sunlight (AM1.5G) offers 12.9 mA/cm² above the band gap of 2.08 eV, of which a film 500 nm thick on a mirror, with no reflection at its front, absorbs 3.3 by direct transitions. With only the radiative loss of a perfect absorber with that gap, a film's efficiency would be 5.3%.", "Spin–orbit coupling, which is left out, narrows the least direct gap by 0.07 eV, and may move the onsets by as much."]}, "run_times": {"this_property": ["HSE06 single point with band energies (16 atoms, 36 k-points, bands at 1 k-point): 12 s on 16 vCPUs (AMD EPYC).", "r²SCAN+rVV10 single point with independent-particle optics (16 atoms, 54 k-points, 123 bands, k·p interpolation between the k-points): 1.7 min on 4 vCPUs (Intel Xeon).", "r²SCAN+rVV10 single point with independent-particle optics (16 atoms, 54 k-points, 1 k-point for the optics, 26 empty bands): 64 s on 4 vCPUs (Intel Xeon).", "Together these used 14 vCPU-minutes."]}}